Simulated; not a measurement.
{"formula": "BiRhS", "space_group": "P2_13", "property": "point defect", "of": {"defect": "Se on S's site"}, "method": {"name": "HSE06 supercell at one k-point, with the atoms held where r²SCAN left them after a search in PBEsol, and corrected for its size", "program": "VASP 6.6.1, with our DFT code for the band gap and the permittivities, and pydefect 0.10.1 for the correction", "known_error": "This sort of defect wasn't checked systematically, but donors' levels deeper than 0.1 eV were 0.3 eV from measured ones on average, and anion vacancies' 0.5 eV."}, "notes": ["An electron that might trap itself beside it wasn't sought. Only the nearest neighbours are listed, so longer bonds may be left out.", "The remaining notes are on the crystal's structure and ground state.", "Without spin–orbit coupling, the gap in r²SCAN of a compound of Pb, Bi or Po can be far wider than the real one, as it is in PbTe and Bi₂Te₃.", "With spin–orbit coupling a gap in r²SCAN is usually too narrow, so it needn't be nearer the real one than the gap without."], "structure": {"cell": {"a": 6.183}, "sites": [["Bi", "4a", 0.3723, 0.3723, 0.3723], ["Rh", "4a", 0.0205, 0.0205, 0.0205], ["S", "4a", 0.6185, 0.6185, 0.6185]], "relaxed_in": "r²SCAN", "starting_structure": "a calculated one from the Materials Project"}, "values": {"host_band_gap_eV": 0.94, "stable_charges": [0], "transition_levels": []}, "ground_state": {"method": "r²SCAN", "program": "our DFT code", "energy_above_hull_meV_per_atom": 0, "magnetic_order": "none"}, "notes_on_the_results": {"notes": ["Charges from +2 to −2 were calculated, in a supercell of 48 atoms whose images lie 10.7 Å apart. There, at one mean-value k-point, away from Γ, VASP relaxed 13 defect structures with PBEsol, and then, with r²SCAN, the best at each charge that the defect held. A relaxation stops, often at its first step in the second functional, once it is predicted to gain under 4 meV more in the first or 8 meV in the second, and that gain is counted. One that runs out of steps may have up to 50 meV left. The size correction (after Kumagai and Oba) uses a static permittivity of 32.", "VASP then ran HSE06 on one of the defect's structures and on the perfect cell, with the atoms held. Those are the states that were stable in r²SCAN or might become so, and the hybrid hasn't tested any other charge. The valence-band top is the perfect cell's highest level, moved by r²SCAN's step from its k-point to the true top, and the gap of 0.9 eV is HSE06's by our DFT code. These values leave out spin–orbit coupling, which narrows the ground state's gap by 0.14 eV.", "The defect is neutral at every Fermi level, with no level found in the gap. No positive state was found to be stable in the gap. No negative state was found to be stable in the gap.", "Counting from the valence-band top, the study from r²SCAN's energies, in the same gap, has no level in the gap.", "At a charge of 0, it has 3 Rh at 2.51 Å and 1 Bi at 2.71 Å, where S had 3 Rh at 2.47 Å and 1 Bi at 2.64 Å."]}, "run_times": {"this_property": ["Our DFT code, HSE06 single point with band energies (12 atoms, 54 k-points, bands at 4 k-points): 71 s on 16 vCPUs (AMD EPYC).", "Our DFT code, HSE06 single point (12 atoms, 54 k-points): 29 s on 16 vCPUs (AMD EPYC).", "Our DFT code, r²SCAN single point with band energies (12 atoms, 5×5×5 k-mesh, bands at 4 k-points): 12 s on 4 vCPUs (AMD EPYC).", "Our DFT code, r²SCAN DFPT Γ-point phonons, permittivity and Born charges with their ground state (12 atoms, 5×5×5 k-mesh, further k-points of its own for the field's response): 50 s on 16 vCPUs (AMD EPYC).", "pydefect, finite-size charge corrections, 12 runs: 2 to 3 s each on 4 vCPUs (Intel Xeon), summing to 25 s.", "Its runs, timed or not, include those on the perfect crystal, and the semilocal search for the defect's structures."]}}